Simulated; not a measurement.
{"formula": "C14H10S5", "space_group": "P-1", "property": "relaxed structure and formation energy", "method": {"name": "r²SCAN+rVV10", "program": "dft", "known_error": "On molecular and organic crystals with hydrogen in our tests, none with a Hubbard U, it put 14 formation energies 0.1 eV per atom below their measured enthalpies, and made volumes 5% too small, on average. Its competing phases and elements may have used any of our builds. Put on one zero, their energies agreed within 0.13 meV per atom in nine of ten, but about one magnetic run in fifty ended in another state."}, "notes": ["The hull is built from a list of measured and predicted phases of these elements, in the same method. Most of those were relaxed by a learned potential and then loosely by DFT, which in a few left the potential's cell as it was.", "The formation energy leaves out zero-point energy, which matters with so much hydrogen.", "The cohesive energy is relative to free atoms, and not to free molecules.", "An organic compound can lie far above the hull and still keep, since its bonds change only over high barriers.", "The groups are judged by their atoms' distances, and leave out bonds to metals.", "A label such as C1 counts that element's sites, in the structure's order.", "The formation energy is relative to graphite, H₂ molecules and orthorhombic S₈.", "Our list of phases has no other structure of this formula, so none was compared.", "In a crystal of molecules, the gap in r²SCAN+rVV10 was typically 35 to 45% narrower than by G₀W₀ in our tests."], "values": {"formation_energy_eV_per_atom": 0.077, "energy_above_hull_meV_per_atom": 188, "cohesive_energy_eV_per_atom": 4.98, "band_gap_eV": 2.26, "gap_is_direct": false, "least_direct_gap_eV": 2.36, "density_g_per_cm3": 1.66, "volume_Å3_per_atom": 11.68, "magnetic_order": "none", "covalent_groups_of_non_metals_per_formula_unit": {"C14H10S5": 1}, "dimensions_of_bonding": 0, "is_polar": false, "nearest_neighbours_Å": {"C–H": 1.08, "C–C": 1.35, "C–S": 1.72}, "neighbours": {"C1, C2, C7, C8, C11 and C12": "2 C at 1.37 to 1.49 Å (113 to 129° apart) and 1 S at 1.72 to 1.76 Å", "C3, C4, C5 and C6": "1 H at 1.08 Å and 2 C at 1.39 Å (C–C–C 120°)", "C9 and C10": "3 H at 1.09 to 1.10 Å and 1 C at 1.49 Å", "C13 and C14": "1 C at 1.35 Å and 2 S at 1.75 to 1.76 Å", "H1, H2, H3, H4, H5, H6, H7, H8, H9 and H10": "1 C at 1.08 to 1.10 Å", "S1, S2, S3, S4 and S5": "2 C at 1.72 to 1.76 Å (94 to 102° apart)"}, "lowest_mixture_of_other_formulas": [{"formula": "CH4", "space_group": "I-43m", "share_of_atoms": 0.431, "formation_energy_eV_per_atom": -0.258, "structure_is_from": "the Materials Project"}, {"formula": "C", "share_of_atoms": 0.397}, {"formula": "S", "share_of_atoms": 0.172}], "energy_above_that_mixture_meV_per_atom": 188}, "structure": {"cell": {"a": 7.309, "b": 7.712, "c": 12.392, "alpha": 84.11, "beta": 84.32, "gamma": 78.01}, "sites": [["C", "2i", 0.0125, 0.3867, 0.3584], ["C", "2i", 0.015, 0.4926, 0.2574], ["C", "2i", 0.064, 0.9645, 0.2376], ["C", "2i", 0.0674, 0.0676, 0.1388], ["C", "2i", 0.0993, 0.8387, 0.9011], ["C", "2i", 0.1058, 0.0459, 0.7034], ["C", "2i", 0.1606, 0.4326, 0.7745], ["C", "2i", 0.1651, 0.6204, 0.596], ["C", "2i", 0.2147, 0.3246, 0.8772], ["C", "2i", 0.2238, 0.7234, 0.495], ["C", "2i", 0.2701, 0.8558, 0.8449], ["C", "2i", 0.2734, 0.9596, 0.7458], ["C", "2i", 0.3644, 0.2103, 0.3011], ["C", "2i", 0.3668, 0.3103, 0.2055], ["H", "2i", 0.0991, 0.755, 0.9769], ["H", "2i", 0.11, 0.1246, 0.6259], ["H", "2i", 0.1437, 0.8604, 0.4924], ["H", "2i", 0.139, 0.2156, 0.8944], ["H", "2i", 0.1942, 0.8925, 0.2689], ["H", "2i", 0.2004, 0.0761, 0.0933], ["H", "2i", 0.1839, 0.4072, 0.9463], ["H", "2i", 0.202, 0.6649, 0.4217], ["H", "2i", 0.3644, 0.2668, 0.8725], ["H", "2i", 0.3723, 0.7287, 0.4919], ["S", "2i", 0.2178, 0.2748, 0.4175], ["S", "2i", 0.2242, 0.5224, 0.1815], ["S", "2i", 0.3273, 0.4889, 0.6767], ["S", "2i", 0.478, 0.756, 0.9068], ["S", "2i", 0.4864, -0.0024, 0.6769]], "relaxed_in": "r²SCAN+rVV10", "before_relaxation": {"source": "a measured one from the Crystallography Open Database", "space_group": "P-1", "cell": {"a": 7.406, "b": 7.795, "c": 12.665, "alpha": 83.8, "beta": 83.45, "gamma": 77.25}, "sites": [["C", "2i", 0.0091, 0.3859, 0.3587], ["C", "2i", 0.0119, 0.4857, 0.2573], ["C", "2i", 0.0505, 0.9663, 0.2363], ["C", "2i", 0.053, 0.0647, 0.1396], ["C", "2i", 0.1125, 0.8469, 0.9009], ["C", "2i", 0.1179, 0.0462, 0.7062], ["C", "2i", 0.1609, 0.4455, 0.7742], ["C", "2i", 0.1641, 0.6231, 0.5968], ["C", "2i", 0.2161, 0.3425, 0.8771], ["C", "2i", 0.224, 0.7233, 0.4949], ["C", "2i", 0.2817, 0.8656, 0.8454], ["C", "2i", 0.2835, 0.9656, 0.7473], ["C", "2i", 0.3591, 0.2089, 0.3013], ["C", "2i", 0.3616, 0.3043, 0.2063], ["H", "2i", 0.1103, 0.7758, 0.9648], ["H", "2i", 0.1192, 0.1093, 0.6395], ["H", "2i", 0.143, 0.8377, 0.4878], ["H", "2i", 0.1545, 0.245, 0.8908], ["H", "2i", 0.1615, 0.9081, 0.2632], ["H", "2i", 0.166, 0.0723, 0.1011], ["H", "2i", 0.1807, 0.4178, 0.9344], ["H", "2i", 0.2177, 0.6594, 0.4352], ["H", "2i", 0.3483, 0.2988, 0.8718], ["H", "2i", 0.3493, 0.7367, 0.4969], ["S", "2i", 0.2158, 0.2792, 0.4161], ["S", "2i", 0.2199, 0.5166, 0.1828], ["S", "2i", 0.3275, 0.5002, 0.6772], ["S", "2i", 0.4891, 0.7684, 0.905], ["S", "2i", 0.4948, 0.0003, 0.6773]]}}, "measured": ["Measured at an unlisted temperature: a = 7.406 Å, b = 7.795 Å, c = 12.665 Å, α = 83.80°, β = 83.45° and γ = 77.25° (Sun et al., RSC Adv., 2016; COD 7226279). The relaxed volume is 4.0% smaller. In the measured cell, the relaxed fractional coordinates put every atom but H within 0.15 Å of its measured place, and every H within 0.28 Å. A measured place of H is often rough, above all where it was found with X-rays, which hardly see H and put it too near the atom that it is bonded to."], "notes_on_the_results": {"notes": ["DFT reaches this structure both by itself and after a learned potential has taken the relaxation's first steps. No distortion of lower symmetry was looked for, except any that an order of spins or orbitals brings, so the crystal may be unstable against one.", "The strongest bonds, judged by their lengths, form separate C₁₄H₁₀S₅ groups, and the shortest contact between those is H–H at 2.23 Å. Between atoms other than H it is C–C at 3.31 Å.", "No moments survive from a start with parallel spins.", "The band gap is indirect, from the zone-boundary point k = (0.5, 0.5, 0) to the zone-boundary point k = (0.5, 0, 0). The least direct gap lies at the zone-boundary point k = (0.5, 0.5, 0). Here k is in the reciprocal axes of the conventional cell."]}, "run_times": {"relaxation_and_ground_state": ["The learned potential PET-MAD, first guess at the structure, which DFT may not use (58 atoms): 53 s on 4 vCPUs (AMD EPYC).", "r²SCAN+rVV10 single point, 2 runs (58 atoms, 18 k-points, spin-polarised): 14 to 15 s each on 16 vCPUs (AMD EPYC).", "r²SCAN+rVV10 relaxation, 4 runs (58 atoms): from 15 s (12 k-points, 6 steps) to 36 s (18 k-points, 14 steps) on 16 vCPUs (AMD EPYC), summing to 95 s.", "r²SCAN+rVV10 single point with band energies, 3 runs (58 atoms, 18 k-points): from 11 s (bands at 15 k-points) to 23 s (bands at 96 k-points) on 16 vCPUs (AMD EPYC), summing to 51 s.", "Together these used 50 vCPU-minutes."]}}